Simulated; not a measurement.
{"material": "amorphous SiO₂/largely crystalline HfO₂ with an oxide layer of 75% Gd and 25% B", "family": "dipole layers between amorphous silica and largely crystalline hafnia", "design": {"dopant": "B", "codopant": "Gd", "share": 75}, "added_cations_1e14_per_cm2": {"B": 1.81, "Gd": 5.44}, "method": "Learned potentials made this structure. NEP89 quenched the two films, and PET-MAD relaxed them, and then, with every mass set to 25 u, melted the middle of the stack at 5000 K, held it at 3200 K for 4.5 ps, cooled it to 1400 K in 9 ps and then to 100 K, and relaxed it. r²SCAN in VASP at 420 eV (PAW, Γ point, dipole correction) then relaxed it for up to 12 steps, towards 0.12 eV/Å. Atoms tagged 0 stayed where the potentials put them, and those tagged 2 moved as one body. A threshold shift is the vacuum step of a blank, which is the same stack with a layer of HfO₂, less this stack's. The learned potential is poor for open 4f shells, so it melted Y in place of Gd, and only the DFT relaxation tells the two apart. There Gd is trivalent, with its 4f electrons held in the core, so their levels are left out of the gap. Our DFT code has no PAW file of Eu, Gd or Yb with 4f in the core, so VASP calculated these cells. The undoped ones are our DFT code's.", "check_against_measurements": "This method missed its check: for six elements, differences between mean shifts were 0.32 V off, where 0.25 was allowed and predicting no change gives 0.44. That supports a large change's direction, and not its size. The other quantities are unchecked. No measured shift was compared for B. Measured with Gd alone, in other stacks: about −0.35 V from a cap of unknown dose, though +0.11 V without the gate's silicon overlayer (Caraveo-Frescas et al., Applied Physics Letters, 2012).", "limits": "There is no silicon channel, gate metal or fixed charge, and the layer was put at the interface by hand. The potentials have no explicit long-range electrostatics. PET-MAD's energies favour large dipoles more than r²SCAN's do, so it probably exaggerates differences between layers. The slab's free faces can set its gap. The melt's height is fixed by an assumed volume for each oxide, which the added thickness mostly repeats.", "note": "This is one small glass. Its step scatters from glass to glass by 0.6 to 1.2 V, depending on the layer, so only the mean of many is a prediction. A state's shares are of its weight inside VASP's PAW spheres, and another division would give other shares.", "zero_of_the_shifts": "The blank only adds HfO₂ to HfO₂, which should shift nothing, yet its vacuum step lies 0.26 ± 0.05 V from that of the stack with no layer, for an unknown cause. So the zero of these shifts is unsure by about that much, and those from the blank were mostly more negative than the measured ones.", "threshold_shift_of_all_cells_V": {"mean": -0.361, "standard_error": 0.087, "cells": 128, "mean_from_the_stack_with_no_layer": -0.096}, "r2SCAN": {"vacuum_step_hafnia_less_silica_eV": -0.91, "slab_gap_eV": 4.342, "highest_filled_state_shares": {"O": 0.96, "Si": 0.01, "Hf": 0.01, "Gd": 0.02, "B": 0.0}, "lowest_empty_state_shares": {"O": 0.15, "Si": 0.0, "Hf": 0.85, "Gd": 0.0, "B": 0.0}, "threshold_shift_V": -0.996, "largest_force_left_eV_per_angstrom": 0.183, "dopants": {"B": {"effective_coordination_number": 2.92, "oxygen_bond_angstrom": 1.371, "share_of_its_oxygens_on_Si": 0.17, "share_of_its_oxygens_on_Hf": 0.67}, "Gd": {"effective_coordination_number": 5.05, "oxygen_bond_angstrom": 2.316, "share_of_its_oxygens_on_Si": 0.48, "share_of_its_oxygens_on_Hf": 0.52}}, "Si_O_Si_bridges": 42, "oxygens_on_one_Si": 12, "O_O_bonds": 0}, "structure_from_the_learned_potentials": {"cell_angstrom": [10.5, 10.5, 29.0], "elements": "O O O O O Si O Si O O O O Si O Si O Si O Si O O O O Si O Si Si Si O Si O O O Si O Si Si O Si Si O O Si O O Si O Si O O O O O O O Si Si O O O O Si O O O O O O Si O O Si O Hf O O O O Hf Hf O O Hf O O Hf O O Hf O Hf O O O O O Hf O Hf O O O O O O O Hf O O O Hf Hf Hf O O Hf O Hf Hf O O O Hf Hf Hf O O O O O O Hf Hf Hf O O Hf O O O O O O Hf O O O O Gd B O O Gd O O Gd B Gd O O Gd O Gd O", "tags": "00010111010101100110000000010110111000000010110111001100010111111011110112222121121122112121222212112222122121122112121222111122211211121111121211111111111111111111", "positions_angstrom": [[1.98, 3.914, 7.939], [7.871, 2.614, 8.057], [5.545, 5.747, 6.561], [5.519, 8.168, 10.554], [4.013, 0.08, 5.98], [0.348, 0.17, 11.899], [1.732, 7.167, 11.058], [0.466, 6.163, 11.317], [9.98, 6.447, 5.179], [0.251, 9.132, 15.715], [4.756, 4.007, 8.328], [6.312, 8.702, 13.176], [0.583, 4.335, 8.668], [7.184, 9.907, 9.827], [2.448, 8.506, 11.568], [0.914, 9.46, 8.918], [7.845, 2.907, 6.442], [1.287, 4.758, 15.065], [2.05, 10.45, 9.517], [8.814, 4.104, 5.92], [8.344, 1.584, 5.606], [6.611, 7.559, 8.238], [1.002, 4.284, 5.525], [5.262, 9.753, 6.597], [1.362, 9.98, 6.404], [8.335, 0.04, 6.128], [10.143, 5.045, 6.019], [8.013, 0.312, 10.915], [5.351, 8.254, 5.973], [5.315, 4.88, 12.352], [4.091, 4.885, 13.368], [2.798, 0.661, 8.232], [9.579, 6.942, 11.532], [5.407, 7.843, 12.132], [4.75, 1.59, 13.305], [9.176, 7.733, 5.817], [5.084, 4.227, 6.759], [10.095, 8.07, 7.114], [2.203, 3.553, 6.351], [0.196, 9.522, 7.469], [6.27, 3.27, 6.191], [4.989, 9.603, 8.184], [5.79, 2.072, 12.182], [9.394, 0.018, 7.384], [8.699, 1.629, 10.314], [5.674, 3.747, 9.766], [2.123, 1.965, 6.046], [10.454, 5.021, 14.107], [7.107, 0.997, 12.156], [4.985, 4.842, 10.745], [6.756, 10.362, 6.468], [8.835, 9.25, 5.2], [0.022, 1.242, 12.994], [9.544, 3.729, 14.164], [10.26, 2.956, 8.841], [2.582, 0.539, 6.633], [6.294, 7.138, 6.69], [3.031, 9.475, 10.393], [7.734, 7.048, 6.01], [9.556, 6.334, 14.604], [7.38, 3.948, 9.9], [9.21, 9.577, 15.666], [6.05, 6.366, 12.487], [0.753, 5.382, 12.723], [1.189, 0.803, 10.612], [10.331, 5.324, 7.622], [5.405, 2.292, 10.556], [0.595, 5.089, 10.093], [8.638, 2.912, 9.382], [6.307, 3.591, 12.614], [3.7, 4.014, 5.942], [6.084, 8.83, 9.187], [3.879, 2.542, 18.106], [1.911, 7.362, 22.293], [5.409, 0.679, 23.821], [0.161, 0.993, 21.995], [5.408, 3.486, 23.759], [8.925, 7.494, 20.259], [8.912, 2.112, 22.288], [5.308, 1.065, 18.459], [7.39, 4.724, 16.583], [1.909, 0.68, 23.816], [3.71, 3.896, 19.603], [8.613, 9.755, 19.211], [5.412, 8.74, 23.767], [5.412, 7.363, 22.298], [5.226, 6.91, 15.846], [0.069, 7.461, 18.155], [3.662, 10.028, 23.393], [1.915, 7.821, 20.09], [0.163, 10.03, 23.391], [2.021, 6.976, 16.202], [3.66, 0.994, 22.001], [8.911, 5.927, 23.818], [5.406, 5.926, 23.821], [7.165, 8.771, 21.816], [1.977, 1.505, 18.12], [0.161, 6.246, 21.999], [9.125, 1.018, 18.402], [5.312, 7.519, 20.209], [1.909, 5.926, 23.814], [3.66, 6.246, 21.998], [1.907, 3.487, 23.754], [7.16, 6.247, 22.006], [3.428, 0.27, 19.155], [3.654, 3.516, 21.804], [0.158, 4.776, 23.383], [5.267, 3.955, 16.162], [0.16, 8.767, 21.813], [7.084, 6.973, 18.101], [0.158, 3.803, 19.615], [3.657, 4.776, 23.385], [5.41, 2.112, 22.292], [9.017, 2.229, 20.195], [3.118, 8.322, 17.94], [7.162, 10.029, 23.397], [5.721, 4.646, 19.257], [1.91, 2.111, 22.285], [7.144, 8.273, 19.619], [1.914, 8.738, 23.762], [8.91, 3.488, 23.757], [0.156, 3.517, 21.8], [2.176, 9.077, 16.242], [1.93, 6.503, 18.202], [10.474, 8.738, 19.66], [0.083, 2.412, 18.148], [7.159, 3.52, 21.806], [7.161, 0.997, 22.007], [8.912, 8.739, 23.77], [8.873, 4.667, 19.223], [5.324, 0.501, 16.485], [7.159, 4.777, 23.39], [7.292, 3.49, 19.703], [3.823, 8.907, 19.697], [1.825, 4.999, 19.709], [8.916, 0.68, 23.818], [5.632, 5.676, 17.39], [1.969, 2.486, 20.039], [0.594, 4.919, 17.356], [8.729, 9.88, 14.143], [0.575, 10.442, 18.688], [3.67, 8.77, 21.811], [3.699, 5.453, 18.099], [8.912, 7.366, 22.299], [7.235, 1.946, 18.331], [5.404, 2.303, 20.202], [7.03, 2.639, 15.27], [9.314, 9.964, 11.475], [9.014, 6.317, 16.939], [6.644, 3.715, 15.933], [3.766, 7.928, 12.44], [1.308, 9.376, 12.378], [5.763, 9.029, 15.412], [5.762, 9.718, 19.096], [2.546, 0.558, 16.432], [4.158, 2.098, 15.417], [1.29, 4.206, 16.349], [3.382, 6.502, 14.623], [9.009, 0.54, 16.407], [2.036, 3.108, 16.556], [8.759, 1.77, 14.187], [8.159, 8.386, 16.087], [8.604, 7.874, 13.166], [3.606, 8.811, 14.944]]}, "structure_after_r2SCAN": {"cell_angstrom": [10.5, 10.5, 29.0], "elements": "O O O O O Si O Si O O O O Si O Si O Si O Si O O O O Si O Si Si Si O Si O O O Si O Si Si O Si Si O O Si O O Si O Si O O O O O O O Si Si O O O O Si O O O O O O Si O O Si O Hf O O O O Hf Hf O O Hf O O Hf O O Hf O Hf O O O O O Hf O Hf O O O O O O O Hf O O O Hf Hf Hf O O Hf O Hf Hf O O O Hf Hf Hf O O O O O O Hf Hf Hf O O Hf O O O O O O Hf O O O O Gd B O O Gd O O Gd B Gd O O Gd O Gd O", "tags": "00010111010101100110000000010110111000000010110111001100010111111011110112222121121122112121222212112222122121122112121222111122211211121111121211111111111111111111", "positions_angstrom": [[1.98, 3.914, 7.939], [7.871, 2.614, 8.057], [5.545, 5.747, 6.561], [5.521, 8.07, 10.473], [4.013, 0.08, 5.98], [0.435, 0.138, 11.872], [1.764, 7.258, 10.681], [0.529, 6.297, 11.138], [9.98, 6.447, 5.179], [0.304, 9.304, 15.252], [4.756, 4.007, 8.328], [6.362, 8.598, 12.963], [0.583, 4.335, 8.668], [7.229, 9.856, 9.774], [2.482, 8.484, 11.412], [0.914, 9.46, 8.918], [7.845, 2.907, 6.442], [1.219, 4.822, 14.855], [2.066, 10.456, 9.499], [8.814, 4.104, 5.92], [8.344, 1.584, 5.606], [6.611, 7.559, 8.238], [1.002, 4.284, 5.525], [5.262, 9.753, 6.597], [1.362, 9.98, 6.404], [8.335, 0.04, 6.128], [10.143, 5.045, 6.019], [8.066, 0.276, 10.834], [5.351, 8.254, 5.973], [5.237, 4.679, 12.361], [4.055, 4.521, 13.427], [2.798, 0.661, 8.232], [9.608, 7.006, 11.331], [5.384, 7.716, 12.029], [4.706, 1.454, 13.076], [9.176, 7.733, 5.817], [5.084, 4.227, 6.759], [10.095, 8.07, 7.114], [2.203, 3.553, 6.351], [0.196, 9.522, 7.469], [6.27, 3.27, 6.191], [4.989, 9.603, 8.184], [5.788, 1.941, 12.02], [9.394, 0.018, 7.384], [8.71, 1.647, 10.307], [5.678, 3.705, 9.728], [2.123, 1.965, 6.046], [10.507, 5.176, 13.812], [7.112, 0.909, 12.044], [4.904, 4.695, 10.758], [6.756, 10.362, 6.468], [8.835, 9.25, 5.2], [0.195, 1.156, 13.027], [9.646, 3.901, 13.461], [10.26, 2.956, 8.841], [2.582, 0.539, 6.633], [6.294, 7.138, 6.69], [3.111, 9.521, 10.335], [7.734, 7.048, 6.01], [9.551, 6.391, 14.407], [7.374, 3.974, 9.879], [9.269, 9.773, 15.388], [5.815, 6.219, 12.533], [0.981, 5.782, 12.626], [1.242, 0.817, 10.599], [10.331, 5.324, 7.622], [5.463, 2.195, 10.401], [0.611, 5.061, 10.091], [8.639, 2.938, 9.378], [6.317, 3.445, 12.518], [3.7, 4.014, 5.942], [6.088, 8.816, 9.162], [3.992, 2.724, 17.747], [2.056, 7.612, 21.891], [5.553, 0.929, 23.418], [0.305, 1.242, 21.592], [5.552, 3.736, 23.356], [9.059, 7.729, 19.861], [9.056, 2.362, 21.886], [5.437, 1.285, 18.07], [7.524, 4.876, 16.471], [2.053, 0.929, 23.413], [3.835, 4.088, 19.235], [8.755, 9.989, 18.877], [5.557, 8.989, 23.364], [5.556, 7.613, 21.895], [5.299, 7.087, 15.598], [0.269, 7.71, 17.81], [3.806, 10.277, 22.99], [2.072, 8.041, 19.725], [0.307, 10.279, 22.988], [2.059, 7.115, 15.893], [3.805, 1.243, 21.598], [9.056, 6.176, 23.416], [5.55, 6.175, 23.418], [7.309, 9.021, 21.413], [2.093, 1.657, 17.804], [0.305, 6.495, 21.596], [9.239, 1.248, 18.071], [5.451, 7.777, 19.836], [2.054, 6.175, 23.411], [3.805, 6.496, 21.596], [2.052, 3.736, 23.351], [7.304, 6.497, 21.603], [3.575, 0.48, 18.814], [3.798, 3.765, 21.401], [0.302, 5.025, 22.98], [5.435, 4.129, 15.9], [0.305, 9.016, 21.41], [7.175, 7.163, 17.818], [0.307, 4.029, 19.234], [3.801, 5.026, 22.982], [5.554, 2.361, 21.889], [9.132, 2.479, 19.819], [3.224, 8.527, 17.56], [7.306, 10.279, 22.994], [5.814, 4.868, 18.962], [2.054, 2.361, 21.882], [7.274, 8.529, 19.248], [2.058, 8.987, 23.36], [9.054, 3.737, 23.354], [0.3, 3.767, 21.397], [2.219, 9.229, 15.866], [2.083, 6.716, 17.919], [10.604, 8.973, 19.302], [0.209, 2.594, 17.818], [7.303, 3.77, 21.403], [7.305, 1.246, 21.604], [9.057, 8.988, 23.368], [9.023, 4.907, 18.9], [5.354, 0.769, 16.123], [7.303, 5.026, 22.987], [7.423, 3.723, 19.311], [3.964, 9.123, 19.299], [1.985, 5.222, 19.408], [9.06, 0.93, 23.415], [5.754, 5.87, 17.107], [2.096, 2.703, 19.67], [0.719, 5.065, 17.173], [8.552, 10.049, 13.946], [0.7, 10.649, 18.351], [3.814, 9.019, 21.408], [3.802, 5.62, 17.714], [9.056, 7.615, 21.896], [7.361, 2.154, 17.982], [5.548, 2.516, 19.817], [7.304, 2.846, 15.121], [9.394, 9.979, 11.398], [9.132, 6.508, 16.763], [6.812, 3.88, 15.764], [3.735, 7.821, 12.287], [1.336, 9.284, 12.271], [5.81, 9.265, 15.121], [5.888, 9.898, 18.587], [2.575, 0.689, 16.106], [4.083, 2.385, 15.079], [1.33, 4.332, 16.137], [3.466, 6.514, 14.416], [9.168, 0.738, 16.114], [2.126, 3.26, 16.29], [8.771, 1.96, 13.81], [8.309, 8.554, 15.906], [8.686, 7.971, 13.031], [3.661, 8.93, 14.622]]}, "run_times": ["melt and quench of 2 cells with the learned potential PET-MAD, 64 runs (164 atoms): 2,567 to 9,556 s each on 4 vCPUs (AMD EPYC, Intel Xeon).", "r²SCAN relaxation in VASP, 128 runs (164 atoms): 756 to 5,720 s each on 16 vCPUs (AMD EPYC, Intel Xeon).", "HSE06 single point in VASP, 4 runs (164 atoms): 1,456 to 2,248 s each on 16 vCPUs (AMD EPYC, Intel Xeon)."]}